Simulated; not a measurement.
{"formula": "C5H5NICl", "space_group": "P-1", "property": "Bader charges", "method": {"name": "r²SCAN+rVV10, with Bader's analysis of the density", "program": "our DFT code", "known_error": "In our tests on over 100 crystals, our DFT code's and VASP's mean charges of an element differed by 0.01 e in the median, and by about 0.3 e at most, in perchlorates, where our DFT code's match a calculation with all the electrons."}, "notes": ["Sites are numbered by element in the order of the structure's list, and are given only where an element's atoms differ by 0.05 e or more.", "A Bader charge is not an oxidation state: in a salt it's usually smaller, and in an alloy it also counts how the atoms share the space.", "Our own script averages the atoms' charges, and gives any maximum of the density on a bond between two like atoms of a non-metal or metalloid to those atoms.", "The values leave out spin–orbit coupling.", "The remaining notes are on the crystal's structure and ground state.", "With spin–orbit coupling a gap in r²SCAN+rVV10 is usually too narrow, so it needn't be nearer the real one than the gap without."], "caution": "The crystal's structure or ground state is in some doubt; see the notes after the results.", "structure": {"cell": {"a": 4.967, "b": 8.098, "c": 9.092, "alpha": 82.97, "beta": 75.41, "gamma": 88.39}, "sites": [["C", "2i", 0.0141, 0.1457, 0.2145], ["C", "2i", 0.0115, 0.4676, 0.285], ["C", "2i", 0.1371, 0.5708, 0.8169], ["C", "2i", 0.1315, 0.7327, 0.8539], ["C", "2i", 0.157, 0.3439, 0.3497], ["H", "2i", 0.0269, 0.0169, 0.1932], ["H", "2i", 0.0161, 0.5935, 0.3127], ["H", "2i", 0.2558, 0.475, 0.8666], ["H", "2i", 0.2619, 0.0944, 0.3596], ["H", "2i", 0.2791, 0.3617, 0.43], ["N", "2i", 0.1512, 0.1889, 0.3132], ["I", "2i", 0.4833, 0.8126, 0.3435], ["Cl", "2i", 0.2948, 0.7817, 0.9891]], "relaxed_in": "r²SCAN+rVV10", "starting_structure": "a measured one from the Crystallography Open Database"}, "values": {"mean_charges_e": {"C": 0.23, "H": 0.22, "N": -1.35, "I": -0.7, "Cl": -0.2}, "charges_of_unlike_sites_e": {"C1": 0.55, "C2": 0.04, "C3": 0.01, "C4": 0.09, "C5": 0.47, "H1": 0.18, "H2": 0.14, "H3": 0.12, "H4": 0.49, "H5": 0.16}, "mean_basin_volumes_Å3": {"C": 10.4, "H": 5.2, "N": 13.2, "I": 53.6, "Cl": 30.3}}, "ground_state": {"method": "r²SCAN+rVV10", "program": "our DFT code", "energy_above_hull_meV_per_atom": 252, "magnetic_order": "none"}, "notes_on_the_results": {"notes": ["The remaining notes are on the crystal's structure and ground state.", "Its volume ends 6% smaller than in the measured structure from which it began. The calculation leaves out thermal and zero-point expansion.", "Another structure of this formula, in space group P-1 too, made of separate C₅H₅NCl and I groups whose atoms are bonded differently, lies 8 meV per atom below the crystal.", "In our tests on crystals of molecules, so narrow a gap in r²SCAN+rVV10 was typically 25 to 40% narrower than HSE06's, which may itself be too narrow."]}, "run_times": {"this_property": ["Our DFT code, r²SCAN+rVV10 single point with Bader charges (26 atoms, 128 k-points): 23 s on 16 vCPUs (Intel Xeon)."]}}